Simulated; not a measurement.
{"formula": "PrCuGa3", "space_group": "I4mm", "property": "Bader charges", "method": {"name": "r²SCAN, with Bader's analysis of the density", "program": "our DFT code", "known_error": "In our tests on ten compounds of lanthanides with 4f in the core, our DFT code's charge on the lanthanide was 0.03 to 0.08 e higher than VASP's, and no other element's differed by more."}, "notes": ["Sites are numbered by element in the order of the structure's list, and are given only where an element's atoms differ by 0.05 e or more.", "A Bader charge is not an oxidation state: in a salt it's usually smaller, and in an alloy it also counts how the atoms share the space.", "Our own script averages the atoms' charges, and gives any maximum of the density on a bond between two like atoms of a non-metal or metalloid to those atoms.", "Electrons between the atoms, as in an electride, count as an atom's unless the density has a maximum there.", "The remaining notes are on the crystal's structure and ground state.", "Pr is calculated as trivalent, with its 4f electrons held in the core, so their moment and levels are left out. Its PAW file is pslibrary's, regenerated with an added f projector that was set by agreement with VASP."], "caution": "The crystal's structure or ground state is in some doubt; see the notes after the results.", "values": {"mean_charges_e": {"Pr": 1.47, "Cu": -0.6, "Ga": -0.29}, "charges_of_unlike_sites_e": {"Ga1": -0.49, "Ga2": -0.19}, "mean_basin_volumes_Å3": {"Pr": 21.1, "Cu": 16.4, "Ga": 18.5}}, "structure": {"cell": {"a": 4.23, "c": 10.39}, "sites": [["Pr", "2a", 0, 0, 0], ["Cu", "2a", 0, 0, 0.3638], ["Ga", "2a", 0, 0, 0.5934], ["Ga", "4b", 0, 0.5, 0.2487]], "relaxed_in": "r²SCAN", "starting_structure": "a measured one from the Crystallography Open Database"}, "ground_state": {"method": "r²SCAN", "program": "our DFT code", "energy_above_hull_meV_per_atom": 0, "magnetic_order_without_4f_moments": "none"}, "notes_on_the_results": {"notes": ["The remaining notes are on the crystal's structure and ground state.", "Learned potentials relaxed some other structures of this formula and put them higher, and DFT didn't calculate them, so one may still be lower."]}, "run_times": {"this_property": ["Our DFT code, r²SCAN single point with Bader charges (5 atoms, 972 k-points): 34 s on 4 vCPUs (AMD EPYC)."]}}